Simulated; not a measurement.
{"formula": "AlHf4N3", "space_group": "P6_3/mmc", "property": "relaxed structure and formation energy", "method": {"name": "r²SCAN", "program": "dft", "known_error": "On compounds other than oxides and halides in our tests, it missed measured formation enthalpies by 0.06 eV per atom and volumes by 1.6% on average. Its competing phases and elements may have used any of our builds. Put on one zero, their energies agreed within 0.13 meV per atom in nine of ten, but about one magnetic run in fifty ended in another state."}, "notes": ["A learned potential took the relaxation's first steps, and DFT finished it. No distortion of lower symmetry was looked for, except any that an order of spins or orbitals brings, so the crystal may be unstable against one.", "The values with spin–orbit coupling rest on a further run, with no atom moved. All the others leave it out.", "The hull is built from a list of measured and predicted phases of these elements, in the same method. Most of those were relaxed by a learned potential and then loosely by DFT, which in a few left the potential's cell as it was.", "In our tests the cohesive energies of 22 transition metals missed by 0.4 eV per atom on average, and a compound carries its elements' errors in proportion.", "The states at the Fermi level are averaged over about 0.1 eV.", "A label such as Hf1 counts that element's sites, in the structure's order.", "The formation energy is relative to fcc Al, hcp Hf and N₂ molecules.", "Our list of phases has no other structure of this formula, so none was compared."], "values": {"formation_energy_eV_per_atom": -1.541, "energy_above_hull_meV_per_atom": 21, "cohesive_energy_eV_per_atom": 6.97, "band_gap_eV": 0.0, "states_at_fermi_level_per_eV_per_atom": 0.23, "unenhanced_sommerfeld_coefficient_mJ_per_K2_per_mol_of_atoms": 0.54, "density_g_per_cm3": 11.94, "volume_Å3_per_atom": 13.61, "magnetic_order": "none", "formation_energy_with_spin_orbit_eV_per_atom": -1.539, "band_gap_with_spin_orbit_eV": 0.0, "states_at_fermi_level_with_spin_orbit_per_eV_per_atom": 0.23, "dimensions_of_bonding": 3, "is_polar": false, "nearest_neighbours_Å": {"Hf–N": 2.22, "Al–Hf": 2.93}, "neighbours": {"Al": "6 Hf at 2.93 Å and 6 Al at 3.19 Å [anticuboctahedron]", "Hf1": "3 N at 2.26 Å, 3 Al at 2.93 Å and 9 Hf (3 at 3.14 and 6 at 3.19 Å)", "Hf2": "6 N (3 at 2.22 and 3 at 2.29 Å) and 12 Hf (3 at 3.14, 6 at 3.19 and 3 at 3.28 Å) [HfN₆ octahedron]", "N1": "6 Hf at 2.29 Å", "N2": "6 Hf (3 at 2.22 and 3 at 2.26 Å)"}, "lowest_mixture_of_other_formulas": [{"formula": "HfN", "space_group": "P6_3/mmc", "share_of_atoms": 0.667, "formation_energy_eV_per_atom": -1.918, "structure_is_from": "OQMD"}, {"formula": "Hf3AlN", "space_group": "Cmcm", "share_of_atoms": 0.208, "formation_energy_eV_per_atom": -1.051, "structure_is_from": "the Materials Project"}, {"formula": "HfAl2", "space_group": "P6_3/mmc", "share_of_atoms": 0.125, "formation_energy_eV_per_atom": -0.512, "structure_is_from": "the Materials Project"}], "energy_above_that_mixture_meV_per_atom": 21}, "structure": {"cell": {"a": 3.187, "c": 24.76}, "sites": [["Al", "2c", "1/3", "2/3", 0.25], ["Hf", "4e", 0, 0, 0.1578], ["Hf", "4f", "1/3", "2/3", 0.0549], ["N", "2a", 0, 0, 0], ["N", "4f", "1/3", "2/3", 0.6048]], "relaxed_in": "r²SCAN", "before_relaxation": {"source": "a calculated one, made by putting other elements into a structure from the Materials Project or the Crystallography Open Database and relaxing it with the learned potential PET-OMat", "space_group": "P6_3/mmc", "cell": {"a": 3.202, "c": 24.81}, "sites": [["Al", "2c", "1/3", "2/3", 0.25], ["Hf", "4e", 0, 0, 0.1571], ["Hf", "4f", "1/3", "2/3", 0.0544], ["N", "2a", 0, 0, 0], ["N", "4f", "1/3", "2/3", 0.6048]]}}, "notes_on_the_results": {"notes": ["Through its 3 N, Hf1 shares edges with 3 Hf, and corners with 9 Hf (Hf–N–Hf 90 to 178°). Through its 6 N, Hf2 shares edges with 12 Hf, and corners with 6 Hf (Hf–N–Hf 178 to 180°). That count leaves out Al.", "The HfN in the mixture lies 39 meV per atom below a measured form, which is in space group Fm-3m (COD 1539063).", "The relaxed crystal is itself among the listed phases, one built by analogy with a form of AlTi₄N₃.", "No lower state came from starting with parallel spins.", "It has no gap, as the valence and conduction bands overlap, by at least 0.64 eV.", "With spin–orbit coupling it has no gap, as the valence and conduction bands overlap by at least 0.53 eV. Without it there is none, as they overlap by at least 0.64 eV. The two overlaps come from different k-points, so a change in them needn't all be the coupling's."]}, "run_times": {"relaxation_and_ground_state": ["The learned potential PET-MAD, first guess at the structure, which DFT may not use (16 atoms): 14 s on 4 vCPUs (Intel Xeon).", "r²SCAN single point, 5 runs (16 atoms): from 10 s (49 k-points, spin-polarised) to 72 s (512 k-points) on 4 vCPUs, summing to 2.2 min.", "r²SCAN relaxation (16 atoms, 288 k-points, 5 steps): 21 s on 4 vCPUs (AMD EPYC 9R45).", "r²SCAN single point with band energies, 3 runs (16 atoms, 288 k-points): from 27 s (bands at 10 k-points) to 29 s (bands at 116 k-points) on 4 vCPUs (Intel Xeon), summing to 84 s.", "r²SCAN single point with band energies (16 atoms, 288 k-points, bands at 326 k-points): 24 s on 16 vCPUs (Intel Xeon).", "r²SCAN single point with density of states (16 atoms, 162 k-points, 1,296-point k-mesh for the density of states): 23 s on 4 vCPUs (Intel Xeon 6975P-C).", "r²SCAN+SOC single point with density of states (16 atoms, 162 k-points, 1,296-point k-mesh for the density of states): 3.7 min on 4 vCPUs (Intel Xeon Platinum 8124M).", "r²SCAN+SOC single point with band energies (16 atoms, 162 k-points, bands at 12 k-points): 18 s on 16 vCPUs (AMD EPYC).", "Together these used 44 vCPU-minutes."]}}